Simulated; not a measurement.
{"formula": "Ni3Rh3S8", "space_group": "R-3m", "property": "dilute substitutional solute", "of": {"solute": "Al"}, "method": {"name": "r²SCAN supercell, relaxed in a fixed cell and corrected for its strain", "program": "dft", "known_error": "In pure non-magnetic metals, plain r²SCAN missed 22 measured heats of solution by 0.13 eV on average and up to 0.5, 32 changes of volume by 0.6 Å³ and up to 3.8, with transition metals' the worst, and 18 bindings with a vacancy by 0.07 eV and up to 0.2, and all three heats at saturation were 0.3 to 0.7 eV too high; no compound was checked; no magnet was checked in this functional."}, "notes": ["One atom of Al took the place of one of Ni or Rh or S in an antiferromagnetic supercell of 84 atoms that repeats every 11.7 Å, and the atoms were relaxed in the fixed cell. Each of five unlike sites was calculated.", "An element's sites are numbered in the order in which the structure lists them.", "The remaining notes are on the crystal's structure and ground state.", "Without a U, r²SCAN can turn an insulating sulfide or selenide with moments into a metal, as r²SCAN did GaV₄S₈ in our tests, though most such metals had no gap in HSE06 either."], "caution": "The crystal's structure or ground state is in some doubt; see the notes after the results.", "structure": {"cell": {"a": 6.834, "c": 16.586}, "sites": [["Ni", "3a", 0, 0, 0], ["Ni", "6c", 0, 0, 0.3758], ["Rh", "9d", 0.5, 0, 0.5], ["S", "6c", 0, 0, 0.2438], ["S", "18h", 0.1579, 0.8421, 0.0837]], "relaxed_in": "r²SCAN", "starting_structure": "a calculated one from the Alexandria database"}, "values": {"replaces": "Ni", "site": ["Ni", "3a", 0, 0, 0], "heat_of_solution_from_its_element_eV": -2.26, "chemical_potential_of_the_replaced_atom_for_that_heat_from_its_element_eV": -0.58, "heat_of_solution_at_saturation_eV": 0.19, "change_of_volume_Å3_per_solute_atom": 6.9}, "ground_state": {"method": "r²SCAN", "program": "dft", "energy_above_hull_meV_per_atom": 0, "magnetic_order": "antiferromagnetic"}, "notes_on_the_results": {"notes": ["Its heat of solution on Ni1 is −2.26 eV, counted from fcc Al (space group Fm-3m), so dissolving it gives off heat. That is for the growth of the host that favours the solute most, with a chemical potential, counted from the element at 0 K, of −0.58 eV for Ni, in equilibrium with solid Ni₂RhS₄ from the Materials Project and solid Rh₂S₃ from the Materials Project. The heat would be −2.24 eV on Rh, −2.05 eV on Ni2, 0.05 eV on S1 and 0.12 eV on S2, in the growth that favours each. So those differences needn't be site preferences. The Al prefers the site of Ni1 to that of Rh by 0.01 eV where the host is grown poorest in Ni or Rh, and the site of Ni1 to that of Rh by 0.03 eV where it is poorest in S. At saturation the heat on Ni1 is 0.19 eV, with chemical potentials, counted from the elements at 0 K, of −2.31 eV for Al and −0.44 eV for Ni, in equilibrium with solid NiRh₂S₄ from the Materials Project, solid Al₂S₃ from the Materials Project and solid NiS. The higher the heat at saturation, the less dissolves.", "With the Al on Ni1, relaxing moves the nearest atoms: 6 S by 0.05 Å outwards. The Al stays on the site, and as nearest neighbours has 6 S at 2.38 Å. By the cell's stress and the host's bulk modulus, each atom of Al would swell the crystal by 6.9 Å³, or 43% of a mean atom's volume. The Al itself has next to no moment. The cell has a net moment of 1.79 μB.", "On Rh the Al would change the volume by +4.2 Å³, and has 6 S at 2.37 Å. On Ni2 it would change the volume by +12.5 Å³, and has 4 S at 2.27 Å. On S1 it would change the volume by −2.2 Å³, and has 1 Ni at 2.24 Å and 3 Rh at 2.55 Å. On S2 it would change the volume by −3.5 Å³, and has 2 Ni at 2.28 to 2.59 Å and 2 Rh at 2.53 Å.", "No site between the atoms was calculated. Each cell was relaxed again after the Al had been pushed 0.3 Å off its place, so that no symmetry could hold it. That gained no more than 0.02 eV. A lower form may still have been missed. Zero-point motion and the entropy of vibrations are left out.", "The remaining notes are on the crystal's structure and ground state.", "DFT often gives a metal weak moments that the real one lacks, so this one's may not be real."]}, "run_times": {"this_property": ["Choice of a supercell: 2 s on 16 vCPUs (AMD EPYC).", "r²SCAN single point, 8 runs (spin-polarised): from 1.7 min (28 atoms, 375 k-points) to 36 min (84 atoms, 5×5×5 k-mesh) on 16 vCPUs (Intel Xeon), summing to 1.7 h.", "r²SCAN relaxation in a fixed cell, 15 runs (84 atoms, 18 k-points, spin-polarised): from 1.9 min (5 steps) to 11 min (7 steps) on 16 vCPUs (Intel Xeon), summing to 92 min.", "Together these used 51 vCPU-hours.", "Its runs, timed or not, include those on the perfect crystal, but not any shared ones behind its elements' energies and its competing phases."]}}